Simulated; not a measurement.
{"property": "capture of carriers at a defect's level", "host": "zinc-blende GaAs", "formula": "GaAs", "space_group": "F-43m", "defect": "S on a site of As next to a vacancy of As", "symbol": "S_As–v_As", "level": "(0/-1)", "method": "Every value is calculated by DFT, and not measured, in our plane-wave PAW DFT code. Each is under its method's name: the screened hybrid HSE06; DD-r²SCAN, which is r²SCAN with a share of 1/ε∞ = 0.086 of unscreened exact exchange; the middle-range hybrid HISS; or plain r²SCAN, whose gap is too narrow. The cell has 216 sites, on r²SCAN's lattice, with one mean-value k-point and smooth cutoffs centred on 300 eV (HSE06 and HISS) and 360 eV (DD-r²SCAN and r²SCAN). The defect's runs and the band edges take large frozen cores for As. Each charge's start came from a search of many sites, shapes and spins in r²SCAN and HSE06, on an earlier build. HSE06 relaxed those starts. To find two states that a downhill path joins, one charge's structure is then given the other charge and relaxed. Each method relaxed both states at those spins, and followed each along the line through the minima, with closed shells kept unpolarised. Lower electronic states were searched for at both minima's structures, and not at the other points. The points take a looser SCF tolerance than the default, which moved a test's energy by under 0.2 meV. Where the carrier leaves its orbital on the defect, the difference of the two curves is extended as a straight line. Levels have Kumagai and Oba's correction (Phys. Rev. B 89, 195205), and count from that method's own band edges. The ions beyond the cell are added, as a second vibration that a point charge displaces, to the relaxation energies, Huang–Rhys factors, light, barriers and cross-sections. Cross-sections follow Alkauskas, Yan and Van de Walle (Phys. Rev. B 90, 075202), on each method's anharmonic curves. All take HSE06's electron–phonon coupling with the bands within 26 meV of the edge, uncorrected for the cell's charge, and a point charge's Sommerfeld factor at HSE06's harmonic mean mass. That analysis is by our own code. There is no spin–orbit coupling, dispersion term, vibrational entropy or narrowing of the gap by vibrations.", "lab_check": {"result": "This kind missed most of the marks that were set before it was compared with measurements. Only its levels passed. The figures are HSE06's, mostly for Si, Ge and GaN, and no gate oxide or silicon nitride was checked.", "levels": "Passed in HSE06 and DD-r²SCAN, and missed in the other two. 55 of 57 were found, and missed by 0.13 eV on average (10% of the gap), and by up to 0.67. DD-r²SCAN's missed by 0.13, HISS's by 0.18 and r²SCAN's by 0.28. Differences within a host missed by 0.14 eV, which is 90% of their mean size, though those over 0.2 eV had the right sign in 93% of pairs. The only three in oxides (Ga₂O₃ and ZnO) were all about 0.4 eV too shallow (34 to 71% of their depth). HSE06's gaps of GaN and AlN are 8% too narrow, and the other hybrids' 5 to 16% too wide. Oxides' gaps may be further off.", "relaxation_energies": "Missed. 20 were too large by 0.17 eV on average (53% of the measured mean), as an offset and not a factor, and the other hybrids' were larger still. In GaN about 0.07 eV of that comes from how the measured ones are defined. Changes within a host were good to 28%, and those over 0.1 eV had the right sign in 96% of pairs. Ten phonon energies were 37% too low, largely as they leave out the ions beyond the cell.", "light": "Missed. All 16 energies were too low, by 0.45 eV on average (17%; DD-r²SCAN's missed by 12% and HISS's by 11%) and by up to 1.3 in ZnO, though changes over 0.2 eV within a host all had the right sign. Ten widths in GaN were within 11% on average, but their order was unreliable.", "cross_sections": "Missed badly. 30 of 44 got a value. The 16 that release under three times their relaxation energy were off by a median factor of 10, and by up to 10⁵. The other 14 were off by a median factor of about 6,000, and by up to 10¹⁰ or more, nearly all too low, as were all 7 at attractive centres.", "barriers": "Missed. The cross-sections' own had a value for only 11, which missed by 0.02 eV on average, or as much as their size. Of the 16 classical barriers on the curves, 8 were under 0.1 eV, and the rest were 0.12 to 2.3 eV. So a high barrier or a small cross-section here doesn't show that the real capture is slow."}, "known_error": "A random sample, of 69 levels of 25 defects, was repeated in HSE06 in a cell about twice as large, at one k-point. In gaps over 2 eV the levels moved by 0.3% of the gap on average, the relaxation energies by 1.5% of their mean and the barriers by 5% of theirs. In narrower gaps those were 1.3%, 7% and 27%, the last mostly in a few cases. Cross-sections typically moved under twofold, but at worst by over 10⁵ (in Ge). By the later, fuller set of those repeats, about one in nine distances between the minima, and one in seven Huang–Rhys factors, moved by 10% or more. Searching 26 crossings in all coordinates changed their barriers by about 20% of their mean, and lowered 5 by over 0.1 eV. In a small cell, VASP's HSE06 repeated 172 sums of the two relaxation energies to 0.3% of their mean in the wider gaps, and to 0.5% in the narrower. In one more it ended in another electronic state, and was 55% higher. A barrier that rests on an extended curve is rough. Searching 61 defects again, with three times the random moves, found a lower state at 7 of their 183 stable charges (4%).", "definitions": "Q is the mass-weighted distance along the straight line from the higher charge's minimum (x = 0) to the lower's (x = 1). A charge's relaxation energy is its energy at the other's structure above its own minimum. Its phonon energy is from the cell's curvature along Q about that minimum, and its Huang–Rhys factor counts the phonons in its relaxation. A barrier on the curves is the least classical energy at which the two states meet, with the carrier at its band's edge. Tunnelling or a crossing off the line can make a real activation energy far lower, and a repulsive centre's field adds to it. Marcus's is (released − λ)²/4λ, for the mean relaxation energy λ, where the two are within twofold. A capture is inverted if it releases more than the final charge's relaxation energy. Light's energies are vertical ones, between the level and that band's edge. They're given where they lie in the gap and both charges keep the carrier on the defect, and don't show that it glows. A width is at half height, for a Gaussian. It takes one vibration along the line for all those in the cell, and so is narrower than they would give wherever soft and stiff ones both take part. A cross-section is for direct capture by many phonons alone, into one final structure, and is the coefficient over √(3kT/m), with the density-of-states mass. It leaves out capture through excited or hydrogen-like states, other vibrations, Auger capture and light, so a real one can be far larger. The carrier is taken to be in its band, though many oxides trap holes by themselves. A host's atom between the sites, with an empty site beside it, has sometimes just swung aside by about 1 Å, with its bonds whole. A small v is a vacancy.", "notes_with_values_in_HSE06_unless_they_name_another_method": ["Some of these results are doubtful; see the notes after them."], "band_gap_eV": {"HSE06": 1.35, "DD-r²SCAN": 1.35, "HISS": 1.72, "r²SCAN": 0.96}, "level_above_valence_band_eV": {"HSE06": 0.87, "DD-r²SCAN": 0.67, "HISS": 0.9, "r²SCAN": 0.46}, "distance_between_the_minima_u½Å": {"HSE06": 15.59, "DD-r²SCAN": 17.17, "HISS": 17.98, "r²SCAN": 16.25}, "longest_move_of_an_atom_Å": {"HSE06": 1.51, "DD-r²SCAN": 1.75, "HISS": 1.85, "r²SCAN": 1.66}, "part_of_each_relaxation_energy_from_ions_beyond_the_cell_eV": 0.01, "states": [{"charge": 0, "net_spin_μB": 0, "structure_in_HSE06": "One S lies on a 4-fold site of As, with 3 Ga at 2.38 Å. One Ga lies between the sites, with 2 As at 2.52 Å and 1 Ga at 2.58 Å. A 4-fold site of As is empty, 4.07 Å from the S and 1.81 Å from the Ga. A 4-fold site of Ga is empty, 2.53 Å from the S and 1.27 Å from the Ga. The two empty sites are 2.45 Å apart. Those two atoms are 3.72 Å apart.", "relaxation_is_a_rough_one_from_an_extended_curve_in": "r²SCAN", "relaxation_energy_eV": {"HSE06": 0.56, "DD-r²SCAN": 0.39, "HISS": 0.61, "r²SCAN": 0.28}, "phonon_energy_meV": {"HSE06": 10, "DD-r²SCAN": 11, "HISS": 12, "r²SCAN": 10}, "Huang_Rhys_factor": {"HSE06": 54.0, "DD-r²SCAN": 34.0, "HISS": 50.0, "r²SCAN": 26.0}}, {"charge": -1, "net_spin_μB": 1, "structure_in_HSE06": "One S lies on a 4-fold site of As, with 3 Ga at 2.37 to 2.38 Å. One Ga lies on a 4-fold site of As, with 3 Ga at 2.42 to 2.55 Å. A 4-fold site of Ga is empty, 2.56 Å from the S and 2.23 Å from the Ga. Those two atoms are 4.00 Å apart.", "relaxation_energy_eV": {"HSE06": 0.71, "DD-r²SCAN": 0.84, "HISS": 0.93, "r²SCAN": 0.78}, "phonon_energy_meV": {"HSE06": 9, "DD-r²SCAN": 10, "HISS": 10, "r²SCAN": 9}, "Huang_Rhys_factor": {"HSE06": 82.0, "DD-r²SCAN": 86.0, "HISS": 91.0, "r²SCAN": 82.0}}], "electron_capture": {"reaction": "S_As–v_As(0) + e⁻ → S_As–v_As(-1)", "centre": "neutral", "energy_released_eV": {"HSE06": 0.47, "DD-r²SCAN": 0.68, "HISS": 0.81, "r²SCAN": 0.5}, "barrier_on_the_curves_eV": {"HSE06": 0.1, "DD-r²SCAN": 0.07, "HISS": 0.05, "r²SCAN": 0.11}, "Marcus's_barrier_eV": {"HSE06": 0.01, "HISS": 0.0}, "absorbed_light_that_frees_the_carrier_eV": {"HSE06": 1.03, "DD-r²SCAN": 1.06, "HISS": 1.42}, "doubts_on_the_cross_section": "With the coupling at S_As–v_As(0) instead, HSE06 gives 5.1e-17 cm².", "direct_multiphonon_cross_section_at_300_K_cm²": {"HSE06": 6.9e-21}, "in_HSE06": {"coupling_eV_per_u½Å": 0.0, "coupling_taken_at": "S_As–v_As(-1)", "Sommerfeld_factor_at_300_K": 1.0, "coefficient_at_300_K_cm³_per_s": 3.3e-13, "cross_section_cm²": {"150 K": 3.3e-22, "450 K": 1.6e-20}, "its_activation_energy_near_300_K_eV": 0.07}}, "hole_capture": {"reaction": "S_As–v_As(-1) + h⁺ → S_As–v_As(0)", "centre": "attractive", "energy_released_eV": {"HSE06": 0.87, "DD-r²SCAN": 0.67, "HISS": 0.9, "r²SCAN": 0.46}, "barrier_rests_on_an_extended_curve_in": "HSE06, DD-r²SCAN and r²SCAN", "barrier_on_the_curves_eV": {"HSE06": "0.2 to 0.4, by where the extension begins", "DD-r²SCAN": "0.5 to 0.8, by where the extension begins", "HISS": "not found, as the level stops moving", "r²SCAN": "0.1 to 0.2, by where the extension begins"}, "Marcus's_barrier_eV": {"HSE06": 0.02, "HISS": 0.01}, "emitted_light_eV": {"HSE06": 0.32, "DD-r²SCAN": 0.29, "HISS": 0.3}, "its_width_at_0_K_eV": {"HSE06": 0.08, "DD-r²SCAN": 0.06, "HISS": 0.07}, "no_cross_section": "The curves give none."}, "agreement_between_methods": {"the_level_lies": {"in the gap's upper half": "HSE06 and HISS", "in the gap's lower half": "DD-r²SCAN and r²SCAN"}, "the_electron's_capture_is": {"not inverted": "HSE06, DD-r²SCAN, HISS and r²SCAN"}, "the_hole's_capture_is": {"inverted": "HSE06, DD-r²SCAN, HISS and r²SCAN"}, "range_of_λ_among_the_hybrids_as_percent_of_its_mean": 23}, "atoms_in_HSE06": {"orbital_that_takes_the_carrier": "By Löwdin's projections at x = 0.5 and one k-point, which can make like atoms differ, it has 17% on Ga3 (mostly p), 17% on Ga2 (mostly p), 10% on Ga1 (mostly p), 6% on As4 (mostly p) and 6% on As3 (mostly p), and 13% on the half of the atoms that is furthest from the defect.", "bonds_and_near_distances_that_change_most_Å_from_0_to_-1": ["As1–Ga1 2.518 → 3.434", "As2–Ga1 2.518 → 3.432", "Ga2–Ga1 3.455 → 2.544", "Ga3–Ga1 3.455 → 2.549", "Ga3–As3 2.631 → 2.468", "Ga2–As4 2.631 → 2.468"], "columns": "atom | place at x = 0, in Å from the defect's middle | move to x = 1, in Å | moments at x = 0 and 1, in μB | Bader charges likewise", "nearest_atoms": ["S1 | -0.81 1.67 -1.67 | -0.02 0.01 -0.01 | 0.00 0.00 | -0.98 -0.96", "Ga1 | 0.89 -0.67 0.67 | -1.36 -0.46 0.47 | 0.00 0.16 | 0.48 0.17", "Ga2 | -2.16 -0.13 2.21 | 0.07 0.42 0.29 | 0.00 0.12 | 0.55 0.58", "Ga3 | -2.16 -2.21 0.13 | 0.07 -0.29 -0.42 | 0.00 0.12 | 0.55 0.58", "As1 | 2.02 -1.23 -1.51 | -0.17 0.10 0.12 | 0.00 0.05 | -0.81 -0.69", "As2 | 2.02 1.51 1.23 | -0.17 -0.12 -0.10 | 0.00 0.05 | -0.81 -0.69", "Ga4 | -2.17 0.29 -3.04 | 0.02 0.00 -0.03 | 0.00 0.00 | 0.93 0.93", "Ga5 | -2.17 3.04 -0.29 | 0.02 0.03 0.00 | 0.00 0.00 | 0.93 0.93", "Ga6 | 0.58 3.04 -3.04 | 0.01 -0.01 0.01 | 0.00 0.00 | 0.93 0.93", "Ga7 | 0.88 -2.49 2.49 | -0.05 -0.09 0.09 | 0.00 0.00 | 0.64 0.56", "As3 | -0.82 -3.86 -1.42 | 0.10 -0.18 -0.23 | 0.00 0.06 | -0.78 -0.80", "As4 | -0.82 1.42 3.86 | 0.10 0.23 0.18 | 0.00 0.06 | -0.78 -0.80"]}, "curves_in_HSE06": {"columns": "x | Q in u½Å | the cell's energy in eV above its own minimum, of S_As–v_As(0) | of S_As–v_As(-1). Brackets mark a point that the curve leaves out, as one charge's electrons are changing their state there or before it, and a dash one that wasn't obtained.", "points": ["-0.71 | -11.08 | 2.603 | –", "-0.54 | -8.37 | 1.408 | –", "-0.38 | -5.90 | 0.647 | (1.529)", "-0.20 | -3.09 | 0.153 | 0.980", "0.00 | 0.00 | 0.000 | 0.699", "0.10 | 1.56 | 0.025 | 0.633", "0.20 | 3.12 | 0.083 | 0.579", "0.30 | 4.68 | 0.150 | 0.518", "0.40 | 6.23 | 0.216 | 0.442", "0.50 | 7.79 | 0.275 | 0.351", "0.60 | 9.35 | 0.327 | 0.252", "0.70 | 10.91 | 0.376 | 0.157", "0.80 | 12.47 | 0.425 | 0.076", "0.90 | 14.03 | 0.478 | 0.020", "1.00 | 15.59 | 0.544 | 0.000", "1.20 | 18.68 | (0.746) | 0.094", "1.40 | 21.77 | (1.100) | 0.401", "1.60 | 24.87 | (1.543) | (0.764)", "1.79 | 27.96 | – | (1.453)"]}, "host_crystal": {"primitive_cell_Å": ["2.8340 -2.8341 0.0000", "-2.8340 0.0000 -2.8340", "2.8340 2.8341 0.0000"], "supercell_matrix": [[3, 6, 3], [3, 0, 3], [3, 0, -3]], "nearest_image_Å": 17, "means_over_directions_in_r²SCAN": {"optical_permittivity": 11.67, "static_permittivity": 13.6, "mean_longitudinal_optical_phonon_meV": 36}, "masses_of_one_band_and_valley_in_HSE06": {"electron": {"density_of_states": 0.061, "harmonic_mean": 0.061}, "hole": {"density_of_states": 0.58, "harmonic_mean": 0.13}}}, "notes_on_the_results": {"notes_with_values_in_HSE06_unless_they_name_another_method": ["The search for starts, in HSE06 or r²SCAN, met a state well under its own lowest S_As–v_As(-1), at this charge or another, in which the host had rearranged further or another defect had formed. That state wasn't taken as a start.", "In S_As–v_As(-1) an atom has taken another's site.", "In HSE06, DD-r²SCAN, HISS and r²SCAN an atom moves by over 0.6 Å, so one straight vibration describes the change only roughly.", "In DD-r²SCAN, HISS and r²SCAN an atom ended over 0.25 Å from its start, so the values are for another structure than HSE06's.", "In HISS the level stops moving along the line before it reaches the valence band. An excited state, which an extended curve may follow, or other motions could still take it there, so this doesn't show that holes are captured slowly.", "In this host bonds that should be equal can come out slightly unequal. "]}, "run_times": ["HSE06 relaxation and search for lower electronic states in our DFT code, 3 runs (215 atoms): 28 to 70 s each on one H100.", "HSE06 in our DFT code: both charges' relaxations, the points of both curves, and the searches for lower electronic states (215 atoms): 363 s on one H100.", "HSE06 relaxation of the perfect supercell, and band edges in the primitive cell, in our DFT code (216 atoms): 13 s on one H200.", "HSE06 electron–phonon couplings with the band edges in our DFT code (215 atoms): 186 s on one H100.", "DD-r²SCAN in our DFT code: both charges' relaxations, the points of both curves, and the searches for lower electronic states (215 atoms): 500 s on one H100.", "DD-r²SCAN relaxation of the perfect supercell, and band edges in the primitive cell, in our DFT code (216 atoms): 17 s on one H100.", "HISS in our DFT code: both charges' relaxations, the points of both curves, and the searches for lower electronic states (215 atoms): 557 s on one H100.", "HISS relaxation of the perfect supercell, and band edges in the primitive cell, in our DFT code (216 atoms): 24 s on one H100.", "r²SCAN in our DFT code: both charges' relaxations, the points of both curves, and the searches for lower electronic states (215 atoms): 3,048 s on 32 vCPUs (AMD EPYC 9755).", "r²SCAN relaxation of the perfect supercell, and band edges in the primitive cell, in our DFT code (216 atoms): 34 s on 32 vCPUs (AMD EPYC)."]}